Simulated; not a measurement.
{"formula": "FeRu4ZnGa2", "space_group": "P4/mmm", "property": "orbital make-up of the electronic states", "method": {"name": "r²SCAN, with Löwdin's projections of the states", "program": "our DFT code", "known_error": "In our tests on 61 crystals, our DFT code and VASP agreed within 0.05 eV on a centre and 1 point on a share nine times in ten, but another choice of orbitals often changes a share by 10 to 60% of itself, and typically moves a centre by 0.1 eV, or by 0.3 for an early metal's d and 0.7 for a metal's p."}, "notes": ["Our DFT code projects the states on free atoms' orbitals, made orthogonal by Löwdin's method, and our own script averages over energy, so counts and shares are approximate.", "A shell's centre is the mean energy of the middle 80% of its filled states, over all its element's atoms, and its marks are the means around their 10% and 90% points. Its count includes its share of the bonds, so a formally empty shell has one too.", "In our tests against measurement (in arXiv:1505.05245 and arXiv:2007.11150), r²SCAN put the d states of Zn and Cd 1.6 to 3.2 eV too high.", "Energies are from the Fermi level, and states are counted down to −12 eV, or −17 for Zn 3d, Ga 4s and Ga 4p. A shell may have gaps between its marks, so its centre is a mean and needn't be a level. Weight in a distant band can pull a mark far out, and the centre too.", "Densities of states are of both spins, and are converged to about 5%, except beside narrow peaks and in dips. Those at the Fermi level are averaged over about 0.1 eV, so beside a steep edge they take in its tail.", "The rest of the states lies in shells that aren't named, such as most elements' outer s, or in no orbital, as between the atoms. Most metals' empty p shells aren't projected on, so their neighbours' counts and shares take in part of that weight.", "The remaining notes are on the crystal's structure and ground state.", "r²SCAN puts the magnetic metals Cr, Fe and Co too low in energy beside many of their compounds, so one that has been made can seem unstable, most of all where that element is among its competing phases.", "r²SCAN can give a metal moments that are too large, or that the real one lacks, and can choose the wrong order."], "structure": {"cell": {"a": 4.21, "c": 5.988}, "sites": [["Fe", "1a", 0, 0, 0], ["Ru", "4i", 0, 0.5, 0.2461], ["Zn", "1d", 0.5, 0.5, 0.5], ["Ga", "1b", 0, 0, 0.5], ["Ga", "1c", 0.5, 0.5, 0]], "relaxed_in": "r²SCAN", "starting_structure": "a calculated one from the Open Quantum Materials Database"}, "values": {"filled_shells": {"Fe 3d": {"electrons_per_atom": 6.4, "centre_eV": -3.48, "lower_mark_eV": -5.0, "upper_mark_eV": -1.5}, "Ru 4d": {"electrons_per_atom": 7.5, "centre_eV": -2.25, "lower_mark_eV": -5.0, "upper_mark_eV": -0.4}, "Zn 3d": {"electrons_per_atom": 9.9, "centre_eV": -7.04, "lower_mark_eV": -7.3, "upper_mark_eV": -6.1}, "Ga 4s": {"electrons_per_atom": 1.1, "centre_eV": -7.34, "lower_mark_eV": -8.9, "upper_mark_eV": -3.0}, "Ga 4p": {"electrons_per_atom": 2.3, "centre_eV": -3.73, "lower_mark_eV": -6.5, "upper_mark_eV": -1.3}}, "states_at_the_fermi_level_per_eV_per_atom": 0.88, "mean_states_per_eV_per_atom_in_ranges_from_the_fermi_level": {"−1.5 to 0 eV": 1.05, "−0.3 to 0 eV": 0.96, "0 to 0.3 eV": 0.72, "0 to 1.5 eV": 0.56}, "shares_at_the_fermi_level_percent": {"Ru 4d": 86, "Fe 3d": 4, "Ga 4p": 4, "Ga 4s": 1, "Zn 3d": 1, "the rest": 4}, "states_at_the_fermi_level_per_eV_per_atom_of_its_element": {"Fe 3d": 0.3, "Ru 4d": 1.52, "Zn 3d": 0.068, "Ga 4s": 0.035, "Ga 4p": 0.13}}, "ground_state": {"method": "r²SCAN", "program": "our DFT code", "energy_above_hull_meV_per_atom": 43, "magnetic_order": "antiferromagnetic"}, "notes_on_the_results": {"notes": ["Within 1.5 eV of the Fermi level the density of states, per eV and atom and averaged over about 0.1 eV, is highest (1.33) at −0.95 eV. Within 1.5 eV of the Fermi level it is lowest (0.38) at +0.40 eV."]}, "run_times": {"this_property": ["Our DFT code, r²SCAN single point with density of states (16 atoms, 225 k-points, 1,600-point k-mesh for the density of states, spin-polarised): 59 s on 16 vCPUs (AMD EPYC)."]}}